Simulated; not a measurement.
{"formula": "ZnInGaO4", "space_group": "R3m", "property": "point defect", "of": {"defect": "B on In's site"}, "method": {"name": "r²SCAN supercell at one k-point, searched from several starting structures in PBEsol, corrected for its size, and set against HSE06's band edges, with the energies of the states that are stable or nearly so from a larger supercell of 175 atoms", "program": "VASP 6.6.1, with our DFT code for the band edges and the permittivity, and pydefect 0.10.1 for the correction", "known_error": "This sort of defect wasn't checked systematically, but donors' levels deeper than 0.1 eV were 0.4 eV from measured ones on average, and anion vacancies' 0.6 eV; formation energies were 0.5 eV off for Schottky and Frenkel pairs, nearly all in halides, and a like calculation of neutral oxygen vacancies was 0.8 eV off; those tests had no larger supercell."}, "notes": ["Charges from +4 to −2 were calculated, in a supercell of 63 atoms whose images lie 9.9 Å apart. There, at one mean-value k-point, away from Γ, VASP relaxed 36 defect structures with PBEsol, and then, with r²SCAN, the best at each charge that the defect held. A relaxation stops, often at its first step in the second functional, once it is predicted to gain under 4 meV more in the first or 8 meV in the second, and that gain is counted. One that runs out of steps may have up to 50 meV left. The size correction (after Kumagai and Oba) uses a static permittivity of 9.4 to 13.0 by axis.", "O₂ is taken as no richer than at 1000 K and 1 bar, and all else is at 0 K.", "The remaining notes are on the crystal's structure and ground state.", "The gap of an oxide of Zn, Cd, In or tetravalent Sn in r²SCAN is often half the real one."], "structure": {"cell": {"a": 3.311, "c": 25.764}, "sites": [["Zn", "3a", 0, 0, 0], ["In", "3a", 0, 0, 0.2157], ["Ga", "3a", 0, 0, 0.4316], ["O", "3a", 0, 0, 0.0977], ["O", "3a", 0, 0, 0.3553], ["O", "3a", 0, 0, 0.5074], ["O", "3a", 0, 0, 0.9235]], "relaxed_in": "r²SCAN", "starting_structure": "a calculated one from the Materials Project"}, "values": {"host_band_gap_eV": 3.01, "stable_charges": null, "transition_levels": [{"charges": "+2/0", "above_valence_band_eV": null, "below_conduction_band_eV": null}], "formation_energy_with_fermi_level_at_valence_band_top_eV": {"+2": null, "0": 2.96}, "formation_energy_with_fermi_level_in_mid_gap_eV": 2.96, "growth_for_these_energies": {"favours_the_defect": "most", "chemical_potentials_from_elements_at_0_K_eV": {"B": -5.16, "In": -2.98}, "in_equilibrium_with": ["the phases into which the crystal would decompose, in its place", "solid In₂O₃ from the Materials Project", "solid InBO₃ from the Materials Project"]}}, "ground_state": {"method": "r²SCAN", "program": "our DFT code", "energy_above_hull_meV_per_atom": 22, "magnetic_order": "none"}, "notes_on_the_results": {"notes": ["Aligned by the mean electrostatic potential, HSE06's valence-band top lies 0.96 eV below r²SCAN's, and its conduction-band bottom 0.29 eV above r²SCAN's, whose gap is 1.76 eV with the supercell's settings. Unless it is said below, a deep level stays put while those edges move, so its depth changes by that edge's shift.", "With r²SCAN, VASP also relaxed the states that are stable or nearly so in a larger supercell, of 175 atoms whose images lie 12.8 Å apart, and corrected them likewise. That changed their energies by −0.04 eV at +3, −0.02 eV at +1 with the hole trapped, −0.04 eV at +1 with the hole trapped in another way and −0.11 eV at 0. The results include those changes, while the structures, the relaxation that follows a capture and the energy of any state that wasn't run there are the first cell's. Counting from the valence-band top, the first cell alone gave (+3/+2) at 0.47 eV; (+2/0) at 0.73 eV. Not all of that is settled. A still larger cell might move the formation energy by up to as much again, either way.", "Not every state passed its checks in the larger supercell: at a charge of +2, not every run there finished and came to rest. So that cell gives no settled energy at a charge of +2. Any figure for that charge is only rough, and takes its change from the nearest states that passed, as −0.04 eV at +2. That leaves the list of stable charges and the levels (+3/+2) and (+2/0) unsettled.", "At a charge of 0, it has 3 O at 1.43 Å, where In had 6 O at 2.19 Å (of which 3 O are now 2.96 Å away), and lies 1.0 Å off the site. At a charge of +2, it has 4 O at 1.51 Å, where In had 6 O at 2.19 Å (of which 2 O are now 2.47 to 3.23 Å away), and lies 0.7 Å off the site, and one O atom has moved 1.7 Å towards the defect's site, and two O have formed a bond of 1.51 Å. At a charge of +3, with one unpaired electron and 79% of the atoms' spin on two O, it has 4 O at 1.48 to 1.54 Å, where In had 6 O at 2.19 Å (of which 2 O are now 2.46 to 2.96 Å away), and lies 0.8 Å off the site, and one O atom has moved 1.7 Å towards the defect's site, and two O have formed a bond of 1.44 Å.", "At a charge of +4 it or the atoms near it can rearrange, but the best such structure that was found seems to miss being stable by 0.57 eV (which isn't settled) where it comes nearest: it has 4 O at 1.45 to 1.69 Å, where In had 6 O at 2.19 Å (of which 2 O are now 2.47 to 2.62 Å away), and lies 0.9 Å off the site, and one O atom has moved 1.9 Å towards the defect's site, and two O have formed a bond of 1.45 Å.", "These energies put the crystal 22 meV per atom above its competing phases of other formulas, which is within the functional's error, so it is taken as level with them, which narrows the chemical potentials' range or fixes them.", "The following capture's numbers are only for information, and aren't settled, since one of its two states is never stable. At a charge of +1 the defect can capture an electron from the conduction-band bottom, which frees 2.44 eV. The atoms then move, by 2.6 amu^½ Å in mass-weighted distance, and give 0.97 eV to phonons, so the emission peaks at 1.47 eV. Of that relaxation, 0.31 eV is the correction for the cell's size, mostly for the ions' polarisation beyond it. The motion and its forces are only those within the cell. By the forces that set off that motion, the phonons' mean energy is 50 meV, and so the Huang–Rhys factor is 19. That makes the band 0.52 eV wide at half its height in the cold, and 0.60 eV at 300 K. The two states' parabolas cross 0.56 eV up, which is the classical barrier to capture without light. Any error in HSE06's gap passes into these energies. This capture is at the level (+1/0), 0.57 eV above the valence-band top and 2.44 eV below the conduction-band bottom. That isn't among the levels above, since the state at a charge of +1 seems to miss being stable by 0.12 eV (which isn't settled) where it comes nearest. In that state the hole traps itself. 79% of its orbital is on one O. The O's bond to Ga, of 1.87 Å, lengthens by 0.12 Å, and its 2 bonds to In, of 2.08 Å, lengthen by 0.12 Å.", "At a charge of +3 the last hole lies on the host, is repelled by the defect, and is bound by less than the valence-band top moves from r²SCAN to HSE06, so that charge isn't counted. Whether a charge more positive than +2 is stable isn't known, since that turns on an energy that this method can't give.", "These numbers aren't settled, and are only for information. The charges that came out stable are +3, +2 and 0. With the Fermi level at the valence-band top, the formation energy came out at 1.67 eV at a charge of +4, 1.10 eV at +3 and 1.57 eV at +2. Counted from the valence-band top, the runs put the level (+3/+2) at 0.47 eV and the level (+2/0) at 0.69 eV.", "With the Fermi level at the valence-band top, the formation energy is 2.38 eV at a charge of +1. By these runs that charge is never stable.", "By this method, but for the move of the valence-band top to HSE06's, the last hole at a charge of +2 is bound hardly more deeply, if at all, than one that traps itself in the perfect crystal, which gains perhaps 0.25 eV with its self-interaction avoided. So it may belong or pass to the host, and that charge may not be stable. An electron that might trap itself beside it wasn't sought. This B has no valence electron left to give once the defect's charge is 0, so at +2 the further holes are on the host's atoms. Only the nearest neighbours are listed, so longer bonds may be left out. HSE06 often makes so wide a gap too narrow, by a few tenths of an eV or, in the widest, by over 2 eV, so levels may lie further from one edge or both than is given, and one just inside the true gap may be missed. The edges' error also passes into the formation energies of charged states, and of those with a shallow or localised carrier."]}, "run_times": {"this_property": ["Our DFT code, r²SCAN single point (7 atoms, 121 k-points): 4 s on 4 vCPUs (AMD EPYC).", "Our DFT code, HSE06 single point with band energies (7 atoms, 121 k-points, bands at 3 k-points): 31 s on 16 vCPUs (AMD EPYC).", "Our DFT code, r²SCAN single point with band energies (7 atoms, 432 k-points, bands at 4 k-points): 5 s on 4 vCPUs (AMD EPYC).", "Our DFT code, r²SCAN DFPT Γ-point phonons, permittivity and Born charges with their ground state (7 atoms, 256 k-points, further k-points of its own for the field's response): 15 s on 16 vCPUs (AMD EPYC).", "pydefect, finite-size charge corrections, 43 runs: 2 to 6 s each on 4 vCPUs, summing to 2.1 min.", "Its runs, timed or not, include those on the perfect crystal, and any on an element, but not those behind its hull of competing phases."]}}